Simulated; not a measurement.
{"formula": "BaMnSbF", "space_group": "P4/nmm", "property": "altermagnetism and spin splitting", "method": {"name": "r²SCAN+rVV10", "program": "dft", "known_error": "Its classing of a given order agreed with a second analysis for all 137 antiferromagnets in our tests, so it is as sure as the calculated order and structure."}, "notes": ["These values belong to the calculated collinear order, which may well not be the real one, and another order would have others.", "In the calculated order, spins are opposed in all of the Mn–Mn pairs at 3.15 Å and in none at 4.46 Å. The real crystal's pattern can be another.", "The values leave out spin–orbit coupling.", "The remaining notes are on the crystal's structure and ground state.", "Without a U, the gap in r²SCAN+rVV10 of a compound with moments on an open d shell can be several times too narrow.", "With spin–orbit coupling a gap in r²SCAN+rVV10 is usually too narrow, so it needn't be nearer the real one than the gap without.", "r²SCAN+rVV10 can choose the wrong magnetic order, or give one to a crystal that really has none."], "values": {"is_altermagnet": false, "largest_spin_moment_within_a_sphere_μB": 4.17}, "measured": ["Measured: ordered moment 3.66 μB (tetragonal ZrCuSiAs-type, for Mn, 4 K, neutron powder diffraction).", "Measured: ordered moment 3.66 μB (for Mn, at 4 K, by neutron diffraction, on a powder)."], "structure": {"origin_choice": 2, "cell": {"a": 4.46, "c": 9.724}, "sites": [["Ba", "2c", 0.25, 0.25, 0.3535], ["Mn", "2a", 0.75, 0.25, 0], ["Sb", "2c", 0.25, 0.25, 0.8338], ["F", "2b", 0.75, 0.25, 0.5]], "relaxed_in": "r²SCAN+rVV10", "starting_structure": "a calculated one from the Materials Project"}, "ground_state": {"method": "r²SCAN+rVV10", "program": "dft", "energy_above_hull_meV_per_atom": 0, "magnetic_order": "antiferromagnetic"}, "notes_on_the_results": {"notes": ["It isn't an altermagnet, since an inversion takes one spin's atoms to the other's, which makes the two spins' bands the same at every k-point. None of the orders that were searched is one."]}}